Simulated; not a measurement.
{"formula": "CdGaAlTeS3", "space_group": "P1", "property": "electric field gradients and quadrupole couplings", "method": {"name": "r²SCAN+rVV10", "program": "dft", "known_error": "In our tests on 74 crystals, 83 quadrupole couplings of various elements lay typically 10% from the measured ones, and within 25% four times in five, though small ones can be far off."}, "notes": ["The gradients are for atoms at rest. Vzz is the tensor's principal value of largest size. A coupling is the size of eQVzz/h, for the isotope's tabulated quadrupole moment Q (Stone, IAEA, INDC(NDS)-0833, 2021). A site's number counts its element's sites in the structure's order.", "Spin–orbit coupling is left out, which can move the gradients at and beside Te. In our tests it moved some heavy elements' by next to nothing, and Bi's in Bi₂Se₃ by over half.", "The remaining notes are on the crystal's structure and ground state.", "The gap in r²SCAN+rVV10 is typically 20 to 30% too narrow, by our tests."], "caution": "Some of these results are doubtful; see the notes after them.", "structure": {"cell": {"a": 5.653, "b": 5.834, "c": 6.497, "alpha": 113.59, "beta": 114.11, "gamma": 92.06}, "sites": [["Cd", "1a", 0, 0, 0], ["Ga", "1a", 0.2191, 0.7343, 0.4798], ["Al", "1a", 0.4758, 0.5206, -0.0008], ["Te", "1a", 0.5917, 0.1455, 0.695], ["S", "1a", 0.1258, 0.6125, 0.7376], ["S", "1a", 0.3705, 0.4158, 0.2554], ["S", "1a", 0.8503, 0.8448, 0.2524]], "relaxed_in": "r²SCAN+rVV10", "starting_structure": "a calculated one from the Open Quantum Materials Database"}, "values": {"sites": {"Cd": {"Vzz_1e21_V_per_m2": -4.04, "asymmetry": 0.98}, "Ga": {"Vzz_1e21_V_per_m2": 0.9, "asymmetry": 0.8, "isotope": "69Ga", "quadrupole_coupling_size_MHz": 3.71, "highest_NQR_line_MHz": 2.04}, "Al": {"Vzz_1e21_V_per_m2": 0.68, "asymmetry": 0.09, "Vzz_axis": "at 87° to its shortest bond (to S)", "isotope": "27Al", "quadrupole_coupling_size_MHz": 2.43, "highest_NQR_line_MHz": 0.727}, "Te": {"Vzz_1e21_V_per_m2": -22.3, "asymmetry": 0.8}, "S1": {"Vzz_1e21_V_per_m2": -7.78, "asymmetry": 0.76, "isotope": "33S", "quadrupole_coupling_size_MHz": 13.0, "highest_NQR_line_MHz": 7.13}, "S2": {"Vzz_1e21_V_per_m2": -8.77, "asymmetry": 0.61, "isotope": "33S", "quadrupole_coupling_size_MHz": 14.7, "highest_NQR_line_MHz": 7.81}, "S3": {"Vzz_1e21_V_per_m2": -8.69, "asymmetry": 0.61, "isotope": "33S", "quadrupole_coupling_size_MHz": 14.6, "highest_NQR_line_MHz": 7.72}}}, "ground_state": {"method": "r²SCAN+rVV10", "program": "dft", "energy_above_hull_meV_per_atom": 51, "magnetic_order": "none"}, "notes_on_the_results": {"notes": ["By Löwdin's projections, Al's p orbital along the axis of Vzz holds 0.58 electrons, and the two across it 0.54 each on average. These counts move charge from anions to cations, so they compare only between sites with like neighbours, and to about 0.03 electron. In our tests an imbalance of under 0.2 electron followed the gradient poorly.", "Where the asymmetry is near 1, Vzz's sign and axis say little."]}, "run_times": {"this_property": ["r²SCAN+rVV10 single point with electric field gradients (7 atoms, 280 k-points): 20 s on 16 vCPUs (Intel Xeon).", "r²SCAN+rVV10 single point (7 atoms, 280 k-points): 10 s on 16 vCPUs (AMD EPYC).", "Together these used 8.0 vCPU-minutes."]}}